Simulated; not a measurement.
{"series": "Core levels of the products of the adsorption of oxidants on bare Ta(110)", "what_changes": "the oxidant", "about": "These values are gathered from the members' own records, and the series may have further members that aren't given here. A pair of members is compared in the methods that have both. The methods disagree on it if two put it in opposite orders, each by more than any stated margin, and it's otherwise too close to tell if one is within that margin. Signs are counted likewise. A percentage is null where the mean size is within the margin. Agreement between methods doesn't show that they're right.", "quantities": [{"quantity": "O 1s binding energy from the Fermi level, in eV", "methods_and_checks": ["Plane-wave PAW DFT in VASP 6.6.1, as the difference of total energies with and without a core hole, corrected on a surface for the hole's periodic images. Each functional takes the same structure, which r²SCAN+rVV10 in our DFT code relaxed, mostly from a learned potential's proposal. Each element's binding energies are tied to one measured line, so the functionals' agreement on their size shows little, and it's their changes between members that test them. The runs have a frozen core, and on our test molecules r²SCAN's 2p shifts of Al, Si, P and S were on average 6 to 7% larger than all-electron PySCF's, by up to 0.6 eV, and some metals' were off by as large a share or more. A small shift whose initial- and final-state parts nearly cancel can be off by a larger one. A member with unlike atoms of an element gives the sort that its note names. Unless the quantity names an element, that atom can be of another element from one member to the next, as the one that binds comes first. Outside metals each face has its own zero, its vacuum level, so a change of binding energy between faces includes that of their potentials, and spectra wouldn't show it as it stands. Members can differ in their site and coverage, and their own records have the known errors."], "members": [{"member": "H2O", "note": "1s of O in OH, bonded to H, and to 3 Ta of the surface", "r²SCAN": 532.75, "RPBE": 532.71, "PBEsol": 532.84}, {"member": "H2O2", "note": "1s of O in OH, bonded to H, and to 3 Ta of the surface", "r²SCAN": 532.82, "RPBE": 532.77, "PBEsol": 532.9}, {"member": "O2", "note": "1s of O, bonded to 3 Ta of the surface", "r²SCAN": 530.59, "RPBE": 530.62, "PBEsol": 530.81}, {"member": "O3", "note": "1s of O, bonded to 3 Ta of the surface", "r²SCAN": 530.53, "RPBE": 530.57, "PBEsol": 530.75}, {"member": "N2O", "note": "1s of O, bonded to 3 Ta of the surface", "r²SCAN": 530.67, "RPBE": 530.67, "PBEsol": 530.85}, {"member": "CO2", "note": "1s of O, bonded to 3 Ta of the surface", "r²SCAN": 530.4, "RPBE": 530.44, "PBEsol": 530.62}], "agreement": {"margin": 0.1, "all methods": {"on_each_member's_sign": {"agree": 6, "disagree": 0}, "on_each_pair's_order": {"agree": 11, "disagree": 0, "too_close_to_tell": 4}}, "RPBE against r²SCAN": {"on_each_member's_sign": {"agree": 6, "disagree": 0}, "on_each_pair's_order": {"agree": 11, "disagree": 0, "too_close_to_tell": 4}, "mean_difference": 0.00333, "mean_absolute_difference_as_percent_of_the_mean_size": 0.0, "mean_absolute_difference_in_changes_between_members_as_percent_of_their_mean_size": 3.8}, "PBEsol against r²SCAN": {"on_each_member's_sign": {"agree": 6, "disagree": 0}, "on_each_pair's_order": {"agree": 11, "disagree": 0, "too_close_to_tell": 4}, "mean_difference": 0.168, "mean_absolute_difference_as_percent_of_the_mean_size": 0.0, "mean_absolute_difference_in_changes_between_members_as_percent_of_their_mean_size": 6.0}}}, {"quantity": "shift of the named atom's line from the free molecule's, in eV", "methods_and_checks": ["Plane-wave PAW DFT in VASP 6.6.1, as the difference of total energies with and without a core hole, corrected on a surface for the hole's periodic images. Each functional takes the same structure, which r²SCAN+rVV10 in our DFT code relaxed, mostly from a learned potential's proposal. Each element's binding energies are tied to one measured line, so the functionals' agreement on their size shows little, and it's their changes between members that test them. The runs have a frozen core, and on our test molecules r²SCAN's 2p shifts of Al, Si, P and S were on average 6 to 7% larger than all-electron PySCF's, by up to 0.6 eV, and some metals' were off by as large a share or more. A small shift whose initial- and final-state parts nearly cancel can be off by a larger one. A member with unlike atoms of an element gives the sort that its note names. Unless the quantity names an element, that atom can be of another element from one member to the next, as the one that binds comes first. Outside metals each face has its own zero, its vacuum level, so a change of binding energy between faces includes that of their potentials, and spectra wouldn't show it as it stands. Members can differ in their site and coverage, and their own records have the known errors."], "members": [{"member": "H2O", "note": "1s of O in OH, bonded to H, and to 3 Ta of the surface; counted from free H2O's O bonded to 2 H", "r²SCAN": -2.26, "RPBE": -2.53, "PBEsol": -2.18}, {"member": "H2O2", "note": "1s of O in OH, bonded to H, and to 3 Ta of the surface; counted from free H2O2's O bonded to H and O", "r²SCAN": -3.17, "RPBE": -3.42, "PBEsol": -3.19}, {"member": "O3", "note": "1s of O, bonded to 3 Ta of the surface; counted from free O3's O bonded to O", "r²SCAN": -6.33, "RPBE": -6.35, "PBEsol": -6.14}, {"member": "N2O", "note": "1s of O, bonded to 3 Ta of the surface; counted from free N2O's O bonded to N", "r²SCAN": -6.24, "RPBE": -6.31, "PBEsol": -6.09}, {"member": "CO2", "note": "1s of O, bonded to 3 Ta of the surface; counted from free CO2's O bonded to C", "r²SCAN": -6.15, "RPBE": -6.16, "PBEsol": -5.92}], "agreement": {"margin": 0.1, "all methods": {"on_each_member's_sign": {"agree": 5, "disagree": 0}, "on_each_pair's_order": {"agree": 8, "disagree": 0, "too_close_to_tell": 2}}, "RPBE against r²SCAN": {"on_each_member's_sign": {"agree": 5, "disagree": 0}, "on_each_pair's_order": {"agree": 8, "disagree": 0, "too_close_to_tell": 2}, "mean_difference": -0.124, "mean_absolute_difference_as_percent_of_the_mean_size": 2.6, "mean_absolute_difference_in_changes_between_members_as_percent_of_their_mean_size": 6.7}, "PBEsol against r²SCAN": {"on_each_member's_sign": {"agree": 5, "disagree": 0}, "on_each_pair's_order": {"agree": 8, "disagree": 0, "too_close_to_tell": 2}, "mean_difference": 0.126, "mean_absolute_difference_as_percent_of_the_mean_size": 2.8, "mean_absolute_difference_in_changes_between_members_as_percent_of_their_mean_size": 5.4}}}, {"quantity": "shift from the substrate's own line, of a surface atom that the species has changed, in eV", "methods_and_checks": ["Plane-wave PAW DFT in VASP 6.6.1, as the difference of total energies with and without a core hole, corrected on a surface for the hole's periodic images. Each functional takes the same structure, which r²SCAN+rVV10 in our DFT code relaxed, mostly from a learned potential's proposal. Each element's binding energies are tied to one measured line, so the functionals' agreement on their size shows little, and it's their changes between members that test them. The runs have a frozen core, and on our test molecules r²SCAN's 2p shifts of Al, Si, P and S were on average 6 to 7% larger than all-electron PySCF's, by up to 0.6 eV, and some metals' were off by as large a share or more. A small shift whose initial- and final-state parts nearly cancel can be off by a larger one. A member with unlike atoms of an element gives the sort that its note names. Unless the quantity names an element, that atom can be of another element from one member to the next, as the one that binds comes first. Outside metals each face has its own zero, its vacuum level, so a change of binding energy between faces includes that of their potentials, and spectra wouldn't show it as it stands. Members can differ in their site and coverage, and their own records have the known errors."], "members": [{"member": "H2O", "note": "4f7/2 of surface Ta bonded to 10 Ta, and to O of the species", "r²SCAN": 0.5, "RPBE": 0.46, "PBEsol": 0.47}, {"member": "H2O2", "note": "4f7/2 of surface Ta bonded to 10 Ta, and to O of the species", "r²SCAN": 0.6, "RPBE": 0.57, "PBEsol": 0.57}, {"member": "O2", "note": "4f7/2 of surface Ta bonded to 10 Ta, and to 2 O of the species", "r²SCAN": 1.17, "RPBE": 1.07, "PBEsol": 1.05}, {"member": "O3", "note": "4f7/2 of surface Ta bonded to 10 Ta, and to O of the species", "r²SCAN": 0.77, "RPBE": 0.71, "PBEsol": 0.71}, {"member": "N2O", "note": "4f7/2 of surface Ta bonded to 10 Ta, and to O of the species", "r²SCAN": 0.79, "RPBE": 0.7, "PBEsol": 0.69}, {"member": "CO2", "note": "4f7/2 of surface Ta bonded to 10 Ta, and to C and O of the species", "r²SCAN": 0.69, "RPBE": 0.64, "PBEsol": 0.64}], "agreement": {"margin": 0.1, "all methods": {"on_each_member's_sign": {"agree": 6, "disagree": 0}, "on_each_pair's_order": {"agree": 10, "disagree": 0, "too_close_to_tell": 5}}, "RPBE against r²SCAN": {"on_each_member's_sign": {"agree": 6, "disagree": 0}, "on_each_pair's_order": {"agree": 10, "disagree": 0, "too_close_to_tell": 5}, "mean_difference": -0.0617, "mean_absolute_difference_as_percent_of_the_mean_size": 8.2, "mean_absolute_difference_in_changes_between_members_as_percent_of_their_mean_size": 12.7}, "PBEsol against r²SCAN": {"on_each_member's_sign": {"agree": 6, "disagree": 0}, "on_each_pair's_order": {"agree": 10, "disagree": 0, "too_close_to_tell": 5}, "mean_difference": -0.065, "mean_absolute_difference_as_percent_of_the_mean_size": 8.6, "mean_absolute_difference_in_changes_between_members_as_percent_of_their_mean_size": 16.7}}}]}